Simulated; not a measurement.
{"formula": "Cs2Sb4O11", "space_group": "C2/m", "property": "Mössbauer parameters", "of": {"nucleus": "121Sb"}, "method": {"name": "r²SCAN", "program": "dft", "known_error": "In our tests its isomer shifts missed 16 measured ones by 0.5 mm/s on average, and its quadrupole couplings missed 83 measured ones of various elements, three of them Sb's, by 10% in the median."}, "notes": ["The parameters are for atoms at rest. Velocities are for the γ ray of 37.13 keV. The coupling is eQVzz, for the ground level's tabulated quadrupole moment Q of −543 mb (Stone, IAEA, INDC(NDS)-0833, 2021). A site's number counts its element's sites in the structure's order.", "The isomer shift is against InSb, from the density at the nucleus by a straight line that is fitted to the measured shifts of 16 sites. In our tests that line put InSb itself at +0.47 mm/s, and not at zero. How well it ranks similar crystals hasn't been tested.", "Spin–orbit coupling is left out, which can move the gradients at and beside Sb. In our tests it moved some heavy elements' by next to nothing, and Bi's in Bi₂Se₃ by over half.", "The remaining notes are on the crystal's structure and ground state.", "The gap in r²SCAN is typically 20 to 30% too narrow, by our tests."], "structure": {"cell": {"a": 19.755, "b": 7.665, "c": 7.335, "beta": 96.34}, "sites": [["Cs", "4i", 0.0051, 0, 0.2508], ["Cs", "4i", 0.2265, 0, 0.0033], ["Sb", "4i", 0.4239, 0, 0.381], ["Sb", "4i", 0.4288, 0, 0.8991], ["Sb", "8j", 0.1742, 0.2444, 0.44], ["O", "4g", 0, 0.332, 0], ["O", "4i", 0.1598, 0, 0.3734], ["O", "4i", 0.3335, 0, 0.4875], ["O", "4i", 0.3847, 0, 0.1282], ["O", "4i", 0.4773, 0, 0.6532], ["O", "8j", 0.0905, 0.2491, 0.5736], ["O", "8j", 0.1268, 0.3032, 0.1968], ["O", "8j", 0.2385, 0.2152, 0.6644]], "relaxed_in": "r²SCAN", "starting_structure": "a measured one from the Crystallography Open Database"}, "values": {"sites": {"Sb1": {"isomer_shift_mm_per_s": 7.67, "quadrupole_coupling_mm_per_s": 3.97, "Vzz_1e21_V_per_m2": -9.06, "asymmetry": 0.47, "Vzz_axis": "along b"}, "Sb2": {"isomer_shift_mm_per_s": 8.04, "quadrupole_coupling_mm_per_s": -6.02, "Vzz_1e21_V_per_m2": 13.7, "asymmetry": 0.25, "Vzz_axis": "towards a neighbouring O"}, "Sb3": {"isomer_shift_mm_per_s": 8.15, "quadrupole_coupling_mm_per_s": -3.48, "Vzz_1e21_V_per_m2": 7.94, "asymmetry": 0.72, "Vzz_axis": "towards a neighbouring O"}}, "mean_isomer_shift_mm_per_s": 8.01}, "ground_state": {"method": "r²SCAN", "program": "dft", "energy_above_hull_meV_per_atom": 0, "magnetic_order": "none"}, "notes_on_the_results": {"notes": ["By Löwdin's projections, Sb1's valence shell holds 1.00 s and 1.75 p electrons, of which the p orbital along the axis of Vzz holds 0.59 electrons, and the two across it 0.58 each on average; Sb2's valence shell holds 0.99 s and 1.75 p electrons, of which the p orbital along the axis of Vzz holds 0.58 electrons, and the two across it 0.58 each on average; Sb3's valence shell holds 0.98 s and 1.75 p electrons, of which the p orbital along the axis of Vzz holds 0.58 electrons, and the two across it 0.59 each on average. These counts move charge from anions to cations, so they compare only between sites with like neighbours, and to about 0.03 electron. In our tests an imbalance of under 0.2 electron followed the gradient poorly. In a few test crystals an s electron was worth about −19 mm/s of shift, and a p electron +1."]}, "run_times": {"this_property": ["r²SCAN single point with electric field gradients (34 atoms, 75 k-points): 17 s on 16 vCPUs (AMD EPYC).", "r²SCAN single point (34 atoms, 75 k-points): 23 s on 16 vCPUs (AMD EPYC).", "Together these used 11 vCPU-minutes."]}}